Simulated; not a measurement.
{"formula": "Cs2PuAs2O6", "space_group": "C2/m", "property": "band gap", "method": {"name": "HSE06, without phonons or spin–orbit coupling", "program": "dft", "known_error": "We have no test on such magnets, and in our tests on four magnetic dioxides of actinides HSE06 missed the measured gap by 0.3 eV on average."}, "notes": ["Whether the gap is direct is judged in the zone of the magnetic cell, which is twice as large as the crystal's primitive cell and folds its bands.", "Spin–orbit coupling, which is left out, splits a partly filled f shell, and may change this gap markedly.", "The remaining notes are on the crystal's structure and ground state.", "A partly filled 5f shell has several states in r²SCAN, and a calculation can end in one that is up to 0.1 eV per atom above the lowest, with another gap and another ranking of the magnetic orders.", "r²SCAN puts the filled 5f levels of plutonium too high and the empty ones too low, so the real gap may be much wider than r²SCAN's, as it was by 1.5 to 2 eV in our tests of three dioxides.", "r²SCAN+rVV10 can choose the wrong magnetic order, or give one to a crystal that really has none."], "caution": "The crystal's structure or ground state is in some doubt; see the notes after the results.", "structure": {"cell": {"a": 10.482, "b": 6.053, "c": 8.9, "beta": 127.01}, "sites": [["Cs", "4i", 0.2073, 0, 0.7499], ["Pu", "2a", 0, 0, 0], ["As", "4i", 0.4758, 0, 0.2761], ["O", "4i", 0.2659, 0, 0.1568], ["O", "8j", 0.0016, 0.2718, 0.8306]], "relaxed_in": "r²SCAN+rVV10", "starting_structure": "a calculated one from the Alexandria database"}, "values": {"band_gap_eV": 2.63, "gap_type": "direct", "least_direct_gap_eV": 2.63, "band_gap_with_spin_orbit_eV": null}, "ground_state": {"method": "r²SCAN+rVV10", "program": "dft", "energy_above_hull_meV_per_atom": 84, "band_gap_eV": 1.14, "band_gap_with_spin_orbit_eV": 0.99, "magnetic_order": "antiferromagnetic", "kind_of_order_is_decided_in_this_method": false}, "notes_on_the_results": {"notes": ["HSE06 with spin–orbit coupling isn't set up here for magnets. The change that the coupling makes in r²SCAN+rVV10 would leave a gap of 2.47 eV, but what it does to this partly filled shell there needn't hold in HSE06.", "The remaining notes are on the crystal's structure and ground state.", "The ground state's moments on plutonium are the spins alone, without the orbital moments that spin–orbit coupling brings. The real moments on plutonium, and their order, may be quite different, or they may vanish.", "The magnetic order is undecided, since the lowest states are too close to rank with confidence.", "The gap depends on the order: in r²SCAN+rVV10 and on the same k-points, another state, with a net moment of 4.0 μB per formula unit, has a gap that is 0.06 eV narrower."]}, "run_times": {"this_property": ["HSE06 single point with band energies (22 atoms, 24 k-points, bands at 2 k-points, spin-polarised): 25 min on 16 vCPUs (Intel Xeon).", "HSE06 single point with band energies (22 atoms, 24 k-points, bands at 2 k-points, spin-polarised): 15 min on 32 vCPUs (Intel Xeon).", "PBEsol+U single point, 2 runs (22 atoms, 9 k-points, spin-polarised): 23 to 41 s each on 4 vCPUs (Intel Xeon).", "PBEsol+U search for the lowest filling of the orbitals (22 atoms, 9 k-points, spin-polarised, light settings): 2.7 min on 4 vCPUs (Intel Xeon).", "Together these used 15 vCPU-hours."]}}